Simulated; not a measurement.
{"formula": "RhTe6Br3", "space_group": "R-3c", "property": "large polarons", "method": {"name": "r²SCAN+rVV10, by Fröhlich's model and Feynman's solution of it, from the band masses, the Born charges and the vibrations at Γ, with the response to a field in r²SCAN", "program": "dft", "known_error": "In our tests on six simple semiconductors and halides, the electrons' coupling lay within 20% of the value that follows from measurements in five (listed by Devreese, arXiv:cond-mat/0004497) and was half of it in CuCl (whose measured phonon we took from memory), and holes, edges of d or f bands and compounds of Pb, Bi or Po weren't tested."}, "notes": ["Spin–orbit coupling is left out. Where an edge is made of the levels of Te or Br, other than s levels, it can change that carrier's mass severalfold, and the other values change with the mass.", "Masses are in electron masses, at the polar phonons' energy from each band edge, and α is the Fröhlich coupling. The model leaves out short-range forces, which can trap a carrier whatever its α.", "Here k is in the reciprocal vectors of the cell that is given.", "The remaining notes are on the crystal's structure and ground state.", "In our tests on compounds of Rh, Ir, Pd, Pt or Au with oxygen or a halogen, the gap in r²SCAN+rVV10 was typically 30 to 50% narrower than HSE06's, which may itself be too wide.", "With spin–orbit coupling a gap in r²SCAN+rVV10 is usually too narrow, so it needn't be nearer the real one than the gap without."], "caution": "Some of these results are doubtful; see the notes after them.", "structure": {"cell": {"a": 14.77, "c": 9.807}, "sites": [["Rh", "6a", 0, 0, 0.25], ["Te", "36f", 0.0742, 0.1718, 0.0942], ["Br", "18e", 0.7304, 0, 0.25]], "relaxed_in": "r²SCAN+rVV10", "starting_structure": "a calculated one from the Materials Project"}, "values": {"electron_frohlich_coupling": 1.0, "electron_polaron_binding_meV": 15, "electron_polaron_mass_m_e": 0.45, "hole_frohlich_coupling": 1.4, "hole_polaron_binding_meV": 21, "hole_polaron_mass_m_e": 1.1, "mean_longitudinal_polar_phonon_meV": 15}, "ground_state": {"method": "r²SCAN+rVV10", "program": "dft", "energy_above_hull_meV_per_atom": 0, "magnetic_order": "none"}, "notes_on_the_results": {"notes": ["ε∞ is 10.01 and ε₀ is 22.1, and 1/ε∞ − 1/ε₀, as a mean over directions, is 0.0507. The longitudinal polar modes that screen most lie between 10 and 22 meV.", "Electrons, at the zone-boundary point k = (0.5, 0.5, 0): the conductivity mass is 0.37, and α uses ⟨√m⟩² = 0.41. Summed over the polar modes, α is 1.00, and with a mean phonon of 15 meV the length √(ħ/2mω) is 25.1 Å. The polaron is bound by 15.0 meV, and its mass is 0.45. With the band's anisotropy, the coupling is taken to add to the polaron's mass as α = 1.14 would in a round band. By direction and band, the masses run from about 0.22 to 1.0 or more, so one mass stands for them only roughly. Another valley at a point near k = (0, 0.99, 0.19), 0.08 eV further from the gap, is left out.", "Holes, at Γ: the conductivity mass is 0.83, and α uses ⟨√m⟩² = 0.79, over 2 bands. Summed over the polar modes, α is 1.40, and with a mean phonon of 15 meV the length √(ħ/2mω) is 18.1 Å. The polaron is bound by 21.1 meV, and its mass is 1.1. By direction and band, the masses run from about 0.35 to 1.4 or more, so one mass stands for them only roughly.", "With so narrow a calculated gap, ε∞ and a light band's mass can be far off, and the polarons' values with them.", "The remaining notes are on the crystal's structure and ground state.", "The ground state's band edges weren't searched for again with spin–orbit coupling, so its gap with that may be too wide."]}, "run_times": {"this_property": ["r²SCAN+rVV10 finite-difference Γ-point phonons with their ground state (20 atoms, 3×3×3 k-mesh): 82 s on 16 vCPUs (AMD EPYC).", "r²SCAN DFPT permittivity and Born charges with their ground state (20 atoms, 3×3×3 k-mesh, 4×4×4 k-mesh for the density and further k-points of its own for the field's response): 2.1 min on 16 vCPUs (AMD EPYC).", "r²SCAN+rVV10 single point with band energies, 4 runs (20 atoms, 3×3×3 k-mesh): from 7 s (bands at 12 k-points) to 82 s (bands at 105 k-points) on 16 vCPUs, summing to 1.9 min.", "r²SCAN+rVV10 single point with band energies (20 atoms, 3×3×3 k-mesh, bands at 6 k-points): 28 s on 4 vCPUs (Intel Xeon).", "Together these used 89 vCPU-minutes."]}}